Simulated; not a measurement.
{"formula": "LaBS3", "space_group": "Pna2_1", "property": "spin–orbit splittings at the band edges", "method": {"name": "r²SCAN with spin–orbit coupling", "program": "dft", "known_error": "In our tests on 11 semiconductors with no atom heavier than tellurium, r²SCAN's split-off energies were typically 5% under the measured ones (in Carrier and Wei, arXiv:cond-mat/0403409), while its gaps are usually too narrow, and its spin splittings have had only one test against measurement (Sakano et al., arXiv:1205.3005)."}, "notes": ["The bands, and so the gap, were made self-consistent with spin–orbit coupling, with no atom moved.", "Coordinates of k are in the reciprocal axes of the conventional cell.", "The remaining notes are on the crystal's structure and ground state.", "The gap in r²SCAN is typically 20 to 30% too narrow, by our tests."], "structure": {"cell": {"a": 7.805, "b": 6.04, "c": 9.033}, "sites": [["La", "4a", 0.1138, 0.0738, 0], ["B", "4a", 0.1479, 0.5939, 0.1719], ["S", "4a", 0.0052, 0.5896, 0.0149], ["S", "4a", 0.1719, 0.8347, 0.2917], ["S", "4a", 0.2034, 0.8659, 0.7037]], "relaxed_in": "r²SCAN", "starting_structure": "a guess, made by putting other elements into another crystal's structure, and relaxing or resizing it with learned potentials"}, "values": {"r²SCAN_gap_without_the_coupling_eV": 2.78, "r²SCAN_gap_with_the_coupling_eV": 2.77, "valence_top_at": "Γ", "conduction_bottom_at": "near k = (0.29, 0.17, 0)", "valence_spin_splitting_meV": 0, "valence_spin_splitting_coefficient_α_eV_Å": "under 0.05", "conduction_spin_splitting_meV": 22}, "measured": ["Measured: band gap 3.18 eV."], "ground_state": {"method": "r²SCAN", "program": "dft", "energy_above_hull_meV_per_atom": 0, "magnetic_order": "none"}, "notes_on_the_results": {"notes": ["Without the coupling, neither edge is a threefold level that lies clear of the other bands, so no split-off energy is given.", "Spins at the valence edge: the band's two branches lie within 1 meV of each other. Near Γ they have no splitting that is linear in k, or one with a coefficient under 0.05 eV Å. The fit gives about 0.031, which is too small to be resolved here.", "Spins at the conduction edge: the band's two branches lie 22 meV apart, with their spins roughly along [0 1 0]. The edge is a valley away from the k-points at which time reversal makes them meet, so it has no linear coefficient."]}, "run_times": {"this_property": ["r²SCAN+SOC single point with band energies (20 atoms, 24 k-points, with a search for the band edges over many further k-points): 1.9 min on 16 vCPUs (AMD EPYC)."]}}